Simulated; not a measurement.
{"formula": "Tl2Sn3Te4", "space_group": "C2/m", "property": "electric field gradients and quadrupole couplings", "method": {"name": "r²SCAN+rVV10", "program": "dft", "known_error": "In our tests on 74 crystals, 83 quadrupole couplings of various elements lay typically 10% from the measured ones, and within 25% four times in five, though small ones can be far off."}, "notes": ["The gradients are for atoms at rest. Vzz is the tensor's principal value of largest size. A site's number counts its element's sites in the structure's order.", "Spin–orbit coupling is left out, which can move the gradients at and beside Tl, Sn and Te. In our tests it moved some heavy elements' by next to nothing, and Bi's in Bi₂Se₃ by over half.", "We haven't compared a gradient at Tl with measurement, so the known error doesn't cover it."], "caution": "Some of these results are doubtful; see the notes after them.", "structure": {"cell": {"a": 14.443, "b": 4.523, "c": 10.586, "beta": 117.08}, "sites": [["Tl", "4i", 0.4158, 0, 0.5799], ["Sn", "2a", 0, 0, 0], ["Sn", "4i", 0.2121, 0, 0.7939], ["Te", "4i", 0.1834, 0, 0.3027], ["Te", "4i", 0.3842, 0, 0.0806]], "relaxed_in": "r²SCAN+rVV10", "starting_structure": "a calculated one from the Alexandria database"}, "values": {"sites": {"Tl": {"Vzz_1e21_V_per_m2": -6.83, "asymmetry": 0.38}, "Sn1": {"Vzz_1e21_V_per_m2": -3.12, "asymmetry": 0.09, "Vzz_axis": "towards a neighbouring Te"}, "Sn2": {"Vzz_1e21_V_per_m2": -8.62, "asymmetry": 0.01, "Vzz_axis": "towards a neighbouring Te"}, "Te1": {"Vzz_1e21_V_per_m2": -6.11, "asymmetry": 0.31}, "Te2": {"Vzz_1e21_V_per_m2": 9.67, "asymmetry": 0.22}}}, "ground_state": {"method": "r²SCAN+rVV10", "program": "dft", "energy_above_hull_meV_per_atom": 42, "magnetic_order": "none"}, "notes_on_the_results": {"notes": ["By Löwdin's projections, Sn1's p orbital along the axis of Vzz holds 0.66 electrons, and the two across it 0.64 each on average; Sn2's p orbital along the axis of Vzz holds 0.70 electrons, and the two across it 0.64 each on average. These counts move charge from anions to cations, so they compare only between sites with like neighbours, and to about 0.03 electron. In our tests an imbalance of under 0.2 electron followed the gradient poorly.", "At Tl, Te1 and Te2, a coarser mesh of k-points may change the gradient by up to a quarter, or by 0.04 × 10²¹ V/m² where it is small.", "The remaining notes are on the crystal's structure and ground state.", "The ground state's bands, in r²SCAN+rVV10, touch or overlap only slightly, and that functional can close a real gap."]}, "run_times": {"this_property": ["r²SCAN+rVV10 single point with electric field gradients, 2 runs (9 atoms): 36 s (735 k-points) and 71 s (1,458 k-points) on 16 vCPUs (Intel Xeon).", "r²SCAN+rVV10 single point (9 atoms, 288 k-points): 22 s on 16 vCPUs (Intel Xeon).", "Together these used 34 vCPU-minutes."]}}